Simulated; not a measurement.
{"material": "amorphous Al₂O₃", "defect": "Co in place of Al", "method": "These results are calculated by density functional theory, in the hybrid HSE06 unless a key names another functional. The film is modelled by 6 periodic cells, with no surface, which were chosen from 8 for a low energy and a wide gap. First the learned potential PET-MAD-S 1.6 quenched them from the melt at about 60 K/ps, with springs to keep hot anions from pairing. r²SCAN then aged each by keeping whichever of over 100 local disturbances lowered it, and r²SCAN+rVV10 relaxed it to zero stress. Plain r²SCAN then relaxed its atoms once more. Each site is a random Al atom of a cell. The film only relaxes about the defect, and isn't melted or annealed with it, so an impurity that was there during growth may be bonded otherwise. Our plane-wave PAW DFT code relaxed each charge at fixed volume and spin, first in r²SCAN (500 eV) from distorted starts and from the neighbouring charges' structures, and then in HSE06 (450 eV) from the best of those, at the k-point (¼, ¼, ¼), with Γ too for the band edges. Spin–orbit coupling and zero-point motion are left out. Charged cells have Kumagai and Oba's correction, and vertical levels that of Gake et al., both in our own code, with the film's dielectric constants from perturbation theory in r²SCAN, at Γ in one to three of its cells.", "known_error": "In our tests, mostly on vacancies, H and main-group guests in oxides and nitrides, a site's thermodynamic level in HSE06 moved by 0.05 eV in VASP at the same structures (root mean square), by 0.2 in a cell four times as large, and by 0.2 with 60% more starts, which moved a mean of six sites by 0.1. Most hardly moved, and a few by 1 eV or more. Those starts moved HSE06's vertical levels by 0.4 eV, and formation energies in both HSE06 and r²SCAN by 0.2, apart from two sites in Si₃N₄. Where we compared them, HSE06's gaps of such cells lay from about 1.5 eV under measured ones (SiO₂ and AlN) to about 1 over (Nb₂O₅), so whether a level near an edge is in a real film's gap isn't settled.", "check_against_measurements": "In HSE06, eleven vertical levels in amorphous oxides were 0.9 eV from measured absorption, photoemission and detrapping energies (root mean square), which misses our bar of 0.6, though an absorption also has the attraction that these leave out. The error in a change was 1.2 eV, against 2.1 for predicting none. HSE06's thermodynamic levels in two silicate glasses failed against redox potentials in melts: under 80% of pairs were in order, and changes were worse than predicting none. A melt compensates each charge and these cells don't, and the errors follow the defect's charge, by about 1 eV for each unit.", "definitions": "A level is the Fermi level at which two relaxed charges are equal in energy, whatever barrier lies between them. A vertical level keeps the atoms of its first charge, and has no attraction between electron and hole. Each method's edges are its own highest filled and lowest empty levels of the same cell with nothing added. They can be tail states, and they and the film's own traps can lie on the miscoordinated atoms that a fast quench leaves. U is the level at which a charge gains an electron less that at which it loses one. It is given only at sites where every carrier is on or beside the defect, and the spin on the Co changes in both steps with no bond between anions made or broken, so its mean needn't be the difference of the mean levels. A carrier counts as spread if under about half of it lies in a sphere of 15 atoms' volume. So small a cell can't hold a shallow, hydrogen-like state. A state with no unpaired electron is spin-restricted. Each method has its own state of each charge, which is the lowest that it found, except that one with a spread carrier has to be 0.7 eV lower to count, and one with a carrier trapped elsewhere 0.5 eV. Charges that weren't tried can be lower, as the film itself can trap further carriers. A bond is any contact within 0.45 Å of the covalent radii's sum that no third atom bridges at over 80°. Formation energies have the Fermi level at the method's own valence edge, and exchange atoms with fcc Co and fcc Al. They leave out what the glass itself gained, where undoing the defect shows a gain. If the Co held all the change, its formal valence would be the charge plus 3. An atom's spin or share is that in its Voronoi cell.", "charges_tried": ["+1", "0", "−1", "−2"], "site": "3 of 6", "place_angstrom": [6.01, 8.45, 6.64], "bonds_of_the_Al_that_was_there_in_r2scan": "O at 1.75, O at 1.78, O at 1.81, O at 1.88 Å", "the_host_cells_atoms_by_number_of_bonds_in_r2scan": {"Al": {"4": 24, "5": 19, "6": 1}, "O": {"2": 4, "3": 59, "4": 3}}, "structure_before_relaxing_made_from_the_r2scan_host": {"lattice_angstrom": [[10.36, -0.039, 0.271], [-0.034, 10.699, -0.003], [0.277, 0.0, 10.578]], "positions_angstrom": {"Al1": [6.64, 3.49, 2.89], "Al2": [4.87, 0.6, 7.61], "Al3": [2.27, 4.06, 1.76], "Al4": [3.29, 3.56, 9.6], "Al5": [0.26, 8.84, 6.88], "Al6": [3.86, 2.22, 3.16], "Al7": [3.17, 7.87, 3.93], "Al8": [5.97, -0.2, 2.23], "Al9": [10.06, 8.43, 10.14], "Al10": [8.07, 2.17, 9.55], "Al11": [4.71, -0.04, 4.65], "Al12": [8.14, 10.13, 8.16], "Al13": [0.46, 6.26, 5.13], "Al14": [3.46, 5.35, 4.43], "Al15": [5.37, 5.02, 0.51], "Al16": [1.55, 4.8, 7.58], "Al17": [7.13, 4.72, 5.48], "Al18": [10.1, 0.79, 10.67], "Al19": [1.89, 7.46, 0.78], "Al20": [8.29, 7.27, 4.02], "Al21": [7.85, 9.95, 4.78], "Al22": [5.95, 6.98, 3.01], "Al23": [2.87, 0.37, 9.79], "Al24": [0.23, 5.87, 2.11], "Al25": [1.54, 1.74, 7.71], "Al26": [4.91, 2.13, 0.48], "Al27": [2.73, 7.64, 8.69], "Al28": [7.89, 6.03, 0.9], "Al29": [8.56, 1.35, 2.71], "Al30": [9.77, 3.57, 4.16], "Al31": [2.48, 9.98, 6.29], "Al32": [5.62, 10.11, 9.77], "Al33": [0.95, 1.42, 2.79], "Al34": [4.57, 7.96, 0.97], "Al35": [2.71, 10.08, 2.18], "Al36": [9.54, 3.67, 7.27], "Al37": [4.51, 5.61, 7.4], "Al38": [10.14, 9.27, 2.44], "Al39": [4.81, 3.06, 5.75], "Al40": [7.15, 7.49, 9.43], "Al41": [9.93, 0.85, 5.75], "Al42": [10.46, 4.06, 10.46], "Al43": [6.22, 3.58, 8.28], "O44": [9.73, 6.1, 3.99], "O45": [8.01, 3.18, 8.09], "O46": [0.76, 10.31, 5.93], "O47": [9.71, 9.16, 8.56], "O48": [5.12, 10.07, 6.33], "O49": [7.03, 6.0, 4.34], "O50": [5.39, 2.39, 2.24], "O51": [5.5, 8.72, 2.36], "O52": [8.98, 8.91, 3.73], "O53": [2.1, 6.56, 4.51], "O54": [1.24, 0.91, 9.28], "O55": [1.8, 3.81, 10.6], "O56": [6.08, 3.57, 4.6], "O57": [1.96, 5.85, 1.54], "O58": [8.75, 4.0, 5.64], "O59": [3.99, 3.88, 0.65], "O60": [2.33, 10.07, 0.54], "O61": [8.89, 0.64, 4.27], "O62": [9.52, 5.29, 1.0], "O63": [4.83, 7.33, 7.3], "O64": [8.72, 0.54, 9.47], "O65": [9.81, 9.76, 0.74], "O66": [3.24, 9.4, 4.8], "O67": [7.5, 0.5, 1.72], "O68": [6.82, 5.84, 10.0], "O69": [4.52, 6.76, 4.11], "O70": [0.61, 4.18, 2.72], "O71": [6.48, 0.24, 8.48], "O72": [6.27, 4.9, 6.99], "O73": [6.35, -0.06, 4.04], "O74": [3.4, 4.04, 3.31], "O75": [10.36, 2.04, 7.15], "O76": [5.26, 6.37, 12.15], "O77": [8.5, 10.51, 6.46], "O78": [2.94, 0.8, 7.09], "O79": [3.82, 1.87, 9.85], "O80": [7.62, 7.09, 2.31], "O81": [2.41, 2.12, 2.14], "O82": [4.13, 1.72, 4.85], "O83": [1.13, 10.33, 2.92], "O84": [2.72, 6.01, 7.96], "O85": [10.08, 7.45, 6.29], "O86": [6.79, 4.61, 1.56], "O87": [3.88, 4.59, 5.97], "O88": [6.04, 8.53, 10.32], "O89": [5.19, 0.34, 0.63], "O90": [4.09, 0.24, 2.92], "O91": [7.08, 8.35, 5.21], "O92": [0.41, 2.14, 4.32], "O93": [2.04, 8.68, 7.39], "O94": [2.98, 8.29, 2.2], "O95": [10.09, 1.34, 1.84], "O96": [8.33, 3.04, 3.17], "O97": [6.45, 2.78, 9.97], "O98": [4.09, 10.17, 8.88], "O99": [7.21, 8.49, 7.98], "O100": [10.36, 4.52, 8.72], "O101": [8.67, 7.4, 10.3], "O102": [3.35, 7.56, -0.3], "O103": [0.7, 4.76, 6.04], "O104": [5.34, 2.32, 7.24], "O105": [2.33, 3.29, 8.04], "O106": [1.25, 7.65, 9.76], "O107": [4.68, 4.48, 8.83], "O108": [9.48, 2.62, 10.47], "O109": [10.73, 7.66, 2.03], "Co110": [6.01, 8.45, 6.64]}}, "gap_in_hse06_ev": 5.53, "gap_in_r2scan_ev": 4.41, "levels": [{"charges": "+1/0", "above_valence_edge_in_hse06_ev": 0.77, "below_conduction_edge_in_hse06_ev": 4.75, "above_valence_edge_in_r2scan_ev": 0.27, "notes_on_hse06": ["Here the spin changes on the atoms beside the Co, and hardly on the Co itself."]}, {"charges": "0/−1", "above_valence_edge_in_hse06_ev": 1.96, "below_conduction_edge_in_hse06_ev": 3.57, "above_valence_edge_in_r2scan_ev": 1.55}, {"charges": "−1/−2", "above_valence_edge_in_hse06_ev": 5.59, "below_conduction_edge_in_hse06_ev": -0.06, "above_valence_edge_in_r2scan_ev": 4.45, "notes_on_hse06": ["Here it lies above the conduction edge, so charge −2 is at best metastable."]}], "vertical_levels": [{"from_charge": "+1", "to_charge": "0", "above_valence_edge_in_hse06_ev": 2.56, "below_conduction_edge_in_hse06_ev": 2.96}, {"from_charge": "0", "to_charge": "−1", "above_valence_edge_in_hse06_ev": 3.88, "below_conduction_edge_in_hse06_ev": 1.64}, {"from_charge": "−1", "to_charge": "0", "above_valence_edge_in_hse06_ev": 0.53, "below_conduction_edge_in_hse06_ev": 4.99}, {"from_charge": "−1", "to_charge": "−2", "above_valence_edge_in_hse06_ev": 6.84, "below_conduction_edge_in_hse06_ev": -1.31, "notes_on_hse06": ["Here it lies within the conduction band."]}, {"from_charge": "−2", "to_charge": "−1", "above_valence_edge_in_hse06_ev": 4.05, "below_conduction_edge_in_hse06_ev": 1.47}], "u_by_charge_in_hse06_ev": {"−1": 3.63}, "states_in_hse06": [{"charge": "+1", "unpaired_electrons": 5, "carriers": "on or beside the defect", "lowest_of_the_charges_tried_at_fermi_levels": "below 0.77 eV", "formation_energy_in_r2scan_ev": 4.97, "correction_included_in_hse06_ev": 0.26, "bonds_of_the_added_Co": "O at 1.79, O at 1.83, O at 1.95, O at 2.01, O at 2.17 Å", "atoms_with_most_spin": [{"atom": "Co110", "spin": 3.18}, {"atom": "O91", "spin": 0.95, "from_the_added_atom_angstrom": 1.8, "bonds": "Co at 1.83, Al at 1.86 Å"}, {"atom": "O63", "spin": 0.3, "from_the_added_atom_angstrom": 1.8, "bonds": "Co at 1.79, Al at 1.82, Al at 2.16 Å"}, {"atom": "O99", "spin": 0.15, "from_the_added_atom_angstrom": 1.9, "bonds": "Al at 1.73, Al at 1.86, Co at 1.95 Å"}], "other_minima": [{"uncorrected_energy_over_this_in_hse06_ev": 0.35, "unpaired_electrons": 3}, {"uncorrected_energy_over_this_in_hse06_ev": 0.48, "unpaired_electrons": 1}], "unpaired_electrons_tried_in_either_method": [1, 3, 5], "starts": {"HSE06": 3, "r²SCAN": 21}, "largest_force_ev_per_angstrom": 0.026, "relaxed_positions_of_atoms_that_moved_over_0.15_angstrom": {"Al2": [4.62, 0.76, 7.7], "Al17": [7.12, 4.92, 5.5], "Al20": [8.5, 7.12, 3.76], "O44": [9.82, 5.96, 3.96], "O48": [4.59, 10.25, 6.36], "O49": [7.11, 6.37, 4.54], "O52": [8.84, 8.84, 3.75], "O56": [6.08, 3.79, 4.56], "O63": [4.67, 7.42, 7.6], "O64": [8.56, 0.51, 9.46], "O66": [3.14, 9.42, 4.66], "O71": [6.33, -0.15, 8.23], "O78": [2.82, 0.91, 7.2], "O80": [7.64, 6.93, 2.24], "O85": [10.16, 7.54, 6.19], "O91": [6.64, 8.72, 5.51], "O99": [7.4, 8.33, 8.01], "Co110": [5.73, 8.78, 7.1]}}, {"charge": "0", "unpaired_electrons": 4, "carriers": "on or beside the defect", "lowest_of_the_charges_tried_at_fermi_levels": "above 0.77 eV and below 1.96 eV", "formation_energy_in_r2scan_ev": 5.24, "bonds_of_the_added_Co": "O at 1.74, O at 1.84, O at 1.94, O at 2.07 Å", "atoms_with_most_spin": [{"atom": "Co110", "spin": 3.13}, {"atom": "O91", "spin": 0.41, "from_the_added_atom_angstrom": 1.7, "bonds": "Co at 1.74, Al at 1.80 Å"}, {"atom": "O63", "spin": 0.17, "from_the_added_atom_angstrom": 1.8, "bonds": "Al at 1.79, Co at 1.84, Al at 2.08 Å"}, {"atom": "O99", "spin": 0.12, "from_the_added_atom_angstrom": 1.9, "bonds": "Al at 1.74, Al at 1.85, Co at 1.94 Å"}], "unpaired_electrons_tried_in_either_method": [0, 2, 4], "starts": {"HSE06": 1, "r²SCAN": 12}, "largest_force_ev_per_angstrom": 0.034, "relaxed_positions_of_atoms_that_moved_over_0.15_angstrom": {"Al20": [8.45, 7.17, 3.84], "Al27": [2.88, 7.64, 8.66], "Al31": [2.66, 10.02, 6.34], "O48": [4.75, 10.17, 6.35], "O49": [7.1, 6.19, 4.45], "O63": [4.64, 7.35, 7.59], "O91": [6.84, 8.55, 5.31], "Co110": [5.84, 8.45, 6.72]}}, {"charge": "−1", "unpaired_electrons": 3, "carriers": "on or beside the defect", "lowest_of_the_charges_tried_at_fermi_levels": "above 1.96 eV", "formation_energy_in_r2scan_ev": 6.79, "correction_included_in_hse06_ev": 0.13, "bonds_of_the_added_Co": "O at 1.96, O at 1.98, O at 1.99, O at 2.19 Å", "atoms_with_most_spin": [{"atom": "Co110", "spin": 2.76}], "unpaired_electrons_tried_in_either_method": [1, 3], "starts": {"HSE06": 1, "r²SCAN": 12}, "largest_force_ev_per_angstrom": 0.033, "relaxed_positions_of_atoms_that_moved_over_0.15_angstrom": {"Al5": [0.42, 8.88, 6.88], "Al22": [5.99, 7.1, 3.13], "Al27": [2.97, 7.62, 8.61], "Al31": [2.7, 10.02, 6.31], "O48": [4.73, 10.14, 6.29], "O63": [4.62, 7.31, 7.62], "O66": [3.15, 9.44, 4.64], "O91": [7.07, 8.3, 4.98]}}, {"charge": "−2", "unpaired_electrons": 2, "carriers": "on or beside the defect", "formation_energy_in_r2scan_ev": 11.24, "correction_included_in_hse06_ev": 0.69, "bonds_of_the_added_Co": "O at 1.99, O at 2.02, O at 2.13 Å", "atoms_with_most_spin": [{"atom": "Co110", "spin": 1.99}], "other_minima": [{"uncorrected_energy_over_this_in_hse06_ev": 0.73, "unpaired_electrons": 4, "carriers": "some trapped elsewhere in the film"}], "unpaired_electrons_tried_in_either_method": [0, 2, 4], "starts": {"HSE06": 2, "r²SCAN": 13}, "largest_force_ev_per_angstrom": 0.014, "relaxed_positions_of_atoms_that_moved_over_0.15_angstrom": {"Al1": [6.63, 3.77, 3.0], "Al5": [0.43, 8.91, 6.86], "Al12": [8.14, 9.98, 8.11], "Al17": [7.01, 4.59, 5.48], "Al20": [8.53, 7.41, 3.78], "Al22": [6.05, 7.04, 3.18], "Al25": [1.39, 1.74, 7.81], "Al27": [3.02, 7.63, 8.6], "Al31": [2.71, 10.06, 6.36], "Al38": [10.24, 9.35, 2.35], "O46": [0.88, 10.42, 5.98], "O48": [4.56, 10.29, 6.3], "O49": [6.73, 5.43, 3.97], "O52": [9.09, 9.06, 3.63], "O54": [1.14, 0.96, 9.39], "O56": [6.1, 3.24, 4.76], "O61": [8.76, 0.72, 4.37], "O63": [4.65, 7.29, 7.72], "O66": [3.1, 9.46, 4.63], "O73": [6.27, -0.16, 4.14], "O76": [5.34, 6.36, 12.28], "O77": [8.57, 10.32, 6.42], "O78": [2.82, 0.82, 7.44], "O82": [3.91, 1.75, 4.83], "O85": [10.23, 7.57, 6.21], "O86": [6.86, 4.54, 1.42], "O91": [7.15, 8.02, 4.74], "O99": [7.35, 8.4, 8.01], "Co110": [6.07, 7.87, 6.4]}}]}